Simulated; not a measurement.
{"compound": "Ru(C10H14)(C10H8)", "formula": "C20H22Ru", "g_per_mol": 363.5, "ligands_with_charges_guessed_from_their_bond_lengths": {"C10H14": "CC1=CCC2C=CCC1C2, bound by 4 C", "C10H8": "c1ccc2ccccc2c1, bound by 6 C"}, "crystal": "The start is a measured structure (at 200 K, Hiroi et al., 2013, doi:10.1021/ol400963d; COD 1512066). As it's used here, it's in P2_1/c and is made of molecules, with 4 C20H22Ru in a primitive cell.", "method": "Plane-wave PAW DFT in VASP 6.6.1, at 520 eV, without spin–orbit coupling. rev-vdW-DF2 relaxed the crystal, with its cell and in its starting symmetry unless a mode at Γ proved clearly unstable, and the free molecule. r²SCAN-D4, r²SCAN+rVV10 and, in all but the dearest crystals, PBE0-D4 are single points on those structures. The compound is taken to stay this crystal and to evaporate whole: melting, other crystal forms, the loss of a ligand and decomposition weren't calculated, so a value doesn't show that it can be sublimed. Each molecule is in a cube that keeps it over 9 Å from its images, with a dipole correction. The crystal's k-mesh is 2×2×1 for its energies, in a primitive cell of 10.2×10.3×14.4 Å, and repeats over at least 10.5 Å for its relaxation. PBE0's exact exchange is cut off at 7 Å in both phases. No larger or smaller molecule was tried in the vapour. Its vibrations weren't calculated, so it has no vapour pressure, and the crystal's stability is untested.", "known_errors": ["In a check against measurements, rev-vdW-DF2 met our marks for enthalpies and temperatures, but missed our mark for changes between like compounds. They're mostly halides, carbonyls, cyclopentadienyls and β-diketonates, with no amide or alkoxide. Some vibrations, single points and gases' shapes were redone after its first scores.", "On 69 measured crystals the enthalpy's mean error was 13% in rev-vdW-DF2, 13% in r²SCAN-D4, 19% in r²SCAN+rVV10 and 11% in PBE0-D4, with biases of +8%, +3%, +17% and +3%. Part of that is the measurements', as two of one compound differ by 13% on average, in the 39 that have several. In rev-vdW-DF2 the change between 92 like pairs was off by 14 kJ/mol (81% of its mean size), with the right sign in 40 of the 53 changes of 10 kJ/mol or more.", "On 29, the kelvins at which a measured pressure is reached were off by 8%, 12%, 8% and 12%, in that order of methods, and the pressures by a mean 1.0, 1.6, 1.0 and 1.7 powers of ten. For the 16 metal-organics, hypothetical packings included, log10 of the calculated pressure over the measured one averaged +1.2, +1.9, +0.1 and +2.4, and 9 M(acac)3's entropies of sublimation were 12 to 20% too high, which r²SCAN+rVV10's high enthalpies offset.", "Hypothetical packings were off by 24% in 25 enthalpies and 15% in 6 temperatures, in rev-vdW-DF2. The worst temperature, ZrBr4's, was off by -44%.", "A second DFT program, our DFT code, repeated 44 early crystals' static energies on the same structures. It differed by a mean 1.5% in r²SCAN+rVV10, but was always lower in rev-vdW-DF2: by 4 to 7% for compounds with carbon, and by up to 18% for halides.", "In small crystals, 680 eV (six tested) or finer grids (five) moved the static energies by 0.6% at most. Another 3 Å on the least vacuum and the mesh's least repeat (eleven) moved them by up to 0.3%, or 2% in SbI3. A larger cell for the vibrations moved six crystals' entropies by up to 1.6%, and their lowest optical modes by up to 7%, but in 39 whose first cell had forces of over 0.04 eV/Å it moved the entropy by up to 6%, and in 17 of those a low mode by 10 to 58%. ", "For a random 30 early molecules of over 35 atoms, a longer search of the gas's shapes, from another seed, gained at most 0.6 kJ/mol (0.3% of the static energy). "], "spin": {"net_unpaired_electrons": "0", "about": "The lowest that was found in r²SCAN, for the molecule in its starting shape. It's held in both phases, with the crystal's molecules parallel.", "others_in_kJ_per_mol_above_it": {"2": 225}}, "sublimation": [{"change": "Ru(C10H14)(C10H8), crystal → Ru(C10H14)(C10H8), gas", "static_energy_kJ_per_mol": {"rev-vdW-DF2": 128.0, "r²SCAN-D4": 116.9, "r²SCAN+rVV10": 136.0, "PBE0-D4": 114.2, "range": "21.8 kJ/mol, 18% of their mean size"}, "enthalpy_at_298_K_kJ_per_mol_guessed_as_2RT_less": {"rev-vdW-DF2": 123.0, "r²SCAN-D4": 111.9, "r²SCAN+rVV10": 131.0, "PBE0-D4": 109.3, "range": "21.7 kJ/mol, 18% of their mean size"}}], "parts_of_the_first_static_energy_kJ_per_mol": {"parting_the_rigid_molecules_in_rev-vdW-DF2": 131.0, "their_relaxing_in_the_gas_in_rev-vdW-DF2": -3.0, "the_D4_term_of_r²SCAN-D4": 80.6, "the_D4_term_of_PBE0-D4": 129.4}, "in_rev-vdW-DF2": {"mean_bonds_Å": {"measured": {"Ru–C": 2.223}, "relaxed_crystal": {"Ru–C": 2.229}, "gas": {"Ru–C": 2.229}}, "crystal": {"density_g_per_cm3": 1.673, "short_contacts_between_molecules_Å": {"C···H": 2.5, "H···H": 2.16, "C···C": 3.38}, "space_group": "P2_1/c", "hall_symbol": "-P 2ybc", "cell_Å_and_degrees": [10.25, 10.343, 14.37, 90.0, 108.724, 90.0], "fractional_sites": "Ru 0.7797 0.1783 0.0995; C 0.1302 0.3635 0.0721; C 0.1860 0.3217 0.1708; C 0.0211 0.2984 0.0071; C 0.1306 0.2168 0.2040; C 0.4936 0.1906 0.9345; C 0.5361 0.3997 0.1614; C 0.5401 0.1620 0.1774; C 0.7235 0.4601 0.0974; C 0.6927 0.4167 0.1901; C 0.4975 0.2732 0.1034; C 0.6957 0.1676 0.2187; C 0.7674 0.2877 0.2230; C 0.7950 0.0050 0.0041; C 0.8457 0.9683 0.1039; C 0.8463 0.1188 0.9736; C 0.9502 0.0431 0.1716; C 0.6805 0.3487 0.0255; C 0.9636 0.1873 0.0379; C 0.0187 0.1468 0.1392; C 0.5756 0.2582 0.0284; H 0.1737 0.4482 0.0475; H 0.2729 0.3740 0.2211; H 0.9772 0.3308 0.9309; H 0.1716 0.1856 0.2807; H 0.4024 0.2496 0.8941; H 0.4551 0.0956 0.9491; H 0.5551 0.1760 0.8851; H 0.5026 0.3955 0.2271; H 0.4844 0.4837 0.1173; H 0.4903 0.1713 0.2353; H 0.5081 0.0677 0.1414; H 0.6676 0.5509 0.0674; H 0.8348 0.4798 0.1134; H 0.7286 0.4893 0.2492; H 0.3854 0.2703 0.0641; H 0.7461 0.0920 0.2718; H 0.8715 0.2964 0.2762; H 0.7133 0.9492 0.9517; H 0.8019 0.8849 0.1298; H 0.8016 0.1530 0.8981; H 0.9851 0.0168 0.2496; H 0.6973 0.3618 0.9541"}, "gas": {"Ru(C10H14)(C10H8)": {"search": "The learned potential OrbMol-v2 relaxed 16 shaken starts, with any groups turned, and no other isomer tried. DFT relaxed the shape that it has in the crystal's start, and the potential's lowest. The second ended lower, by 1.1 kJ/mol. One ring was then turned halfway to its next atom and it was relaxed again, which gained under 0.3 kJ/mol, if anything.", "ligand_atoms_at_bonding_distance": "Ru has 10 C", "dipole_D": 1.11, "structure_Å": "Ru -0.475 -0.123 0.062; C 2.904 -2.300 -1.305; C 3.276 -2.162 0.052; C 1.575 -2.262 -1.674; C 2.315 -1.974 1.025; C 1.618 1.447 1.779; C -0.647 3.533 -0.483; C 0.975 1.960 -1.487; C -2.131 2.200 0.967; C -1.839 2.570 -0.489; C 0.622 2.718 -0.204; C -0.172 1.005 -1.736; C -1.485 1.277 -1.235; C -1.855 -1.904 -0.054; C -1.476 -1.717 1.296; C -0.844 -1.996 -1.044; C -0.100 -1.637 1.639; C -0.912 1.446 1.455; C 0.555 -2.099 -0.698; C 0.938 -1.933 0.683; C 0.397 1.680 0.915; H 3.676 -2.432 -2.065; H 4.332 -2.191 0.328; H 1.286 -2.363 -2.723; H 2.601 -1.848 2.072; H 1.915 2.385 2.288; H 2.483 1.114 1.180; H 1.431 0.690 2.555; H -0.545 4.050 -1.453; H -0.803 4.308 0.288; H 1.127 2.661 -2.335; H 1.917 1.396 -1.367; H -2.332 3.106 1.576; H -3.025 1.556 1.038; H -2.719 3.044 -0.957; H 1.451 3.389 0.087; H -0.081 0.353 -2.614; H -2.330 0.786 -1.733; H -2.909 -1.921 -0.338; H -2.239 -1.564 2.062; H -1.126 -2.059 -2.099; H 0.186 -1.438 2.675; H -0.963 1.070 2.487"}}}, "run_times": ["r²SCAN single point on a molecule, to choose its spin, in VASP, 2 runs (43 atoms): 62 to 122 s each on 16 vCPUs (AMD EPYC, Intel Xeon).", "rev-vdW-DF2 relaxation of a crystal and its cell in VASP (172 atoms): 1,612 s on 16 vCPUs (AMD EPYC).", "single points on a crystal, up to r²SCAN+rVV10, in VASP (172 atoms): 567 s on 16 vCPUs (AMD EPYC).", "single points on a crystal, up to PBE0, in VASP (172 atoms): 4,633 s on 16 vCPUs (AMD EPYC).", "rev-vdW-DF2 single point on a molecule in its crystal's shape, in VASP (43 atoms): 114 s on 16 vCPUs (Intel Xeon).", "a search of a molecule's shapes, with the learned potential OrbMol-v2 (43 atoms): 77 s on 8 vCPUs (AMD EPYC).", "rev-vdW-DF2 relaxation of a molecule in VASP, 3 runs (43 atoms): 1,173 to 1,241 s each on 16 vCPUs (AMD EPYC).", "single points on a molecule, up to r²SCAN+rVV10, in VASP (43 atoms): 423 s on 16 vCPUs (AMD EPYC).", "single points on a molecule, up to PBE0, in VASP (43 atoms): 200 s on 16 vCPUs (AMD EPYC)."]}